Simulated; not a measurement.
{"formula": "Y2Pd4P3", "space_group": "I-4m2", "property": "Bader charges", "method": {"name": "r²SCAN, with Bader's analysis of the density", "program": "our DFT code", "known_error": "In our tests on over 100 crystals, our DFT code's and VASP's mean charges of an element differed by 0.01 e in the median, and by about 0.3 e at most, in perchlorates, where our DFT code's match a calculation with all the electrons."}, "notes": ["Sites are numbered by element in the order of the structure's list, and are given only where an element's atoms differ by 0.05 e or more.", "A Bader charge is not an oxidation state: in a salt it's usually smaller, and in an alloy it also counts how the atoms share the space.", "Our own script averages the atoms' charges, and gives any maximum of the density on a bond between two like atoms of a non-metal or metalloid to those atoms.", "Electrons between the atoms, as in an electride, count as an atom's unless the density has a maximum there."], "values": {"mean_charges_e": {"Y": 1.83, "Pd": -0.44, "P": -0.63}, "charges_of_unlike_sites_e": {"Pd1": -0.57, "Pd2": -0.31, "P1": -0.58, "P2": -0.66}, "mean_basin_volumes_Å3": {"Y": 15.1, "Pd": 19.1, "P": 17.3}}, "structure": {"cell": {"a": 4.081, "c": 19.013}, "sites": [["Y", "4e", 0, 0, 0.1279], ["Pd", "4e", 0, 0, 0.3026], ["Pd", "4f", 0, 0.5, 0.0016], ["P", "2c", 0, 0.5, 0.25], ["P", "4e", 0, 0, 0.4245]], "relaxed_in": "r²SCAN", "starting_structure": "a calculated one, made by putting other elements into a structure from the Materials Project or the Crystallography Open Database and relaxing it with the learned potential PET-OMat"}, "ground_state": {"method": "r²SCAN", "program": "our DFT code", "energy_above_hull_meV_per_atom": 12, "magnetic_order": "none"}, "run_times": {"this_property": ["Our DFT code, r²SCAN single point with Bader charges (9 atoms, 576 k-points): 25 s on 4 vCPUs (AMD EPYC)."]}}